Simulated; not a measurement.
{"formula": "La2AgZn3Ga4", "space_group": "P-4m2", "property": "electric field gradients and quadrupole couplings", "method": {"name": "r²SCAN", "program": "dft", "known_error": "In our tests on 74 crystals, 83 quadrupole couplings of various elements lay typically 10% from the measured ones, and within 25% four times in five, though small ones can be far off."}, "notes": ["The gradients are for atoms at rest. Vzz is the tensor's principal value of largest size. A coupling is the size of eQVzz/h, for the isotope's tabulated quadrupole moment Q (Stone, IAEA, INDC(NDS)-0833, 2021). A site's number counts its element's sites in the structure's order."], "caution": "Some of these results are doubtful; see the notes after them.", "structure": {"cell": {"a": 4.341, "c": 10.567}, "sites": [["La", "2g", 0, 0.5, 0.2547], ["Ag", "1a", 0, 0, 0], ["Zn", "1b", 0.5, 0.5, 0], ["Zn", "2g", 0, 0.5, 0.631], ["Ga", "1c", 0.5, 0.5, 0.5], ["Ga", "1d", 0, 0, 0.5], ["Ga", "2g", 0, 0.5, 0.865]], "relaxed_in": "r²SCAN", "starting_structure": "a calculated one from the Alexandria database"}, "values": {"sites": {"La": {"Vzz_1e21_V_per_m2": 5.25, "asymmetry": 0.35, "isotope": "139La", "quadrupole_coupling_size_MHz": 26.1, "highest_NQR_line_MHz": 5.53}, "Ag": {"Vzz_1e21_V_per_m2": -3.81, "asymmetry": 0.0}, "Zn1": {"Vzz_1e21_V_per_m2": -2.43, "asymmetry": 0.0, "isotope": "67Zn", "quadrupole_coupling_size_MHz": 7.17, "highest_NQR_line_MHz": 2.15}, "Zn2": {"Vzz_1e21_V_per_m2": 0.18, "asymmetry": 0.15, "isotope": "67Zn", "quadrupole_coupling_size_MHz": 0.528, "highest_NQR_line_MHz": 0.158}, "Ga1": {"Vzz_1e21_V_per_m2": -7.8, "asymmetry": 0.0, "Vzz_axis": "along c", "isotope": "69Ga", "quadrupole_coupling_size_MHz": 32.3, "highest_NQR_line_MHz": 16.1}, "Ga2": {"Vzz_1e21_V_per_m2": -7.39, "asymmetry": 0.0, "Vzz_axis": "along c", "isotope": "69Ga", "quadrupole_coupling_size_MHz": 30.6, "highest_NQR_line_MHz": 15.3}, "Ga3": {"Vzz_1e21_V_per_m2": 1.24, "asymmetry": 0.17, "Vzz_axis": "along c (towards a neighbouring Zn)", "isotope": "69Ga", "quadrupole_coupling_size_MHz": 5.15, "highest_NQR_line_MHz": 2.59}}}, "ground_state": {"method": "r²SCAN", "program": "dft", "energy_above_hull_meV_per_atom": 28, "magnetic_order": "none"}, "notes_on_the_results": {"notes": ["By Löwdin's projections, Ga1's p orbital along the axis of Vzz holds 1.04 electrons, and the two across it 0.79 each on average; Ga2's p orbital along the axis of Vzz holds 1.02 electrons, and the two across it 0.79 each on average; Ga3's p orbital along the axis of Vzz holds 0.96 electrons, and the two across it 0.96 each on average. These counts move charge from anions to cations, so they compare only between sites with like neighbours, and to about 0.03 electron. In our tests such counts followed large changes of a gradient, but not always those of about 10%.", "At La, Ag, Zn1 and Zn2, a coarser mesh of k-points may change the gradient by up to a quarter, or by 0.04 × 10²¹ V/m² where it is small."]}, "run_times": {"this_property": ["r²SCAN single point with electric field gradients, 2 runs (10 atoms): 19 s (968 k-points) and 31 s (1,960 k-points) on 16 vCPUs (AMD EPYC).", "r²SCAN single point (10 atoms, 432 k-points): 49 s on 4 vCPUs (AMD EPYC).", "Together these used 17 vCPU-minutes."]}}